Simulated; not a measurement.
{"formula": "BaAs2S4", "space_group": "Cc", "property": "effective masses", "method": {"name": "r²SCAN+rVV10 without spin–orbit coupling or phonons, as the bare bands' conductivity masses, averaged over each edge's carriers at 300 K", "program": "The DFT code and BoltzTraP2 26.3.1", "known_error": "In our tests against HSE06 with spin–orbit coupling, r²SCAN's mean masses were 8% off for the electrons of 12 semiconductors and 13% off for the holes of nine, which were mostly too light."}, "notes": ["A carrier's mass is the harmonic mean over directions.", "The distance to the next band is the least at one k-point, among the states within 0.1 eV of the edge.", "Coordinates of k are in the reciprocal axes of the conventional cell.", "The remaining notes are on the crystal's structure and ground state.", "The gap in r²SCAN+rVV10 is typically 20 to 30% too narrow, by our tests."], "structure": {"cell": {"a": 9.706, "b": 8.267, "c": 10.197, "beta": 112.92}, "sites": [["Ba", "4a", 0, 0.1268, 0], ["As", "4a", 0.0673, 0.4529, 0.7644], ["As", "4a", 0.3355, 0.1572, 0.8819], ["S", "4a", 0.0908, 0.1808, 0.7211], ["S", "4a", 0.2044, 0.4471, 0.9933], ["S", "4a", 0.3328, 0.0936, 0.2663], ["S", "4a", 0.4635, 0.3152, 0.8005]], "relaxed_in": "r²SCAN+rVV10", "starting_structure": "a calculated one from the Alexandria database"}, "values": {"electron_mass_mₑ": 0.92, "electron_masses_by_direction_mₑ": {"at 12° from [101]": 0.6, "at 9° from [10−1]": 1.1, "along b": 1.5}, "electron_density_of_states_mass_mₑ": 1.7, "effective_density_of_conduction_states_at_300_K_per_cm3": 5.6e+19, "conduction_bottom_at": "zone-boundary point k = (1, 0, 0)", "distance_to_the_next_conduction_band_eV": 0.13, "hole_mass_mₑ": 2.7, "hole_masses_by_direction_mₑ": {"along [10−1]": 1.8, "at 2° from [101]": 2.6, "along b": 5.8}, "hole_density_of_states_mass_mₑ": 2.7, "effective_density_of_valence_states_at_300_K_per_cm3": 1.1e+20, "valence_top_at": "Γ", "distance_to_the_next_valence_band_eV": 0.09}, "ground_state": {"method": "r²SCAN+rVV10", "program": "dft", "energy_above_hull_meV_per_atom": 58, "magnetic_order": "none"}, "notes_on_the_results": {"notes": ["The remaining notes are on the crystal's structure and ground state.", "The crystal lies 58 meV per atom above another structure of this formula, one built by analogy with a form of BaSb₂S₄, in space group P2_1/c."]}, "run_times": {"this_property": ["r²SCAN+rVV10 single point with band energies, 6 runs (14 atoms, 30 k-points): from 9 s (bands at 44 k-points) to 42 s (bands at 271 k-points) on 16 vCPUs (AMD EPYC), summing to 3.0 min.", "BoltzTraP2, band interpolation and Boltzmann transport (14 atoms, 7 bands, 833 irreducible k-points): 26 s on 4 vCPUs (AMD EPYC).", "Together these used 49 vCPU-minutes."]}}